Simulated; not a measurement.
{"formula": "La6GeSi2Br3", "space_group": "C2/m", "property": "plasma frequency and Fermi velocity", "method": {"name": "r²SCAN+rVV10", "program": "The DFT code and BoltzTraP2 26.3.1", "known_error": "In our tests on 28 metals, its plasma frequencies missed the measured ones by 13% in the median and were mostly too high, most of all in the magnets Fe and FeSn, at 1.7 and 2.6 times the measured."}, "notes": ["BoltzTraP2 interpolated the bands from 10112 irreducible k-points. The sums over the Fermi surface are at 300 K, without spin–orbit coupling. The plasma frequency is Drude's, unscreened. All electrons are taken to have one mean free path λ, which isn't calculated. Correlations that make electrons heavier are left out."], "structure": {"cell": {"a": 19.276, "b": 4.387, "c": 8.85, "beta": 104.06}, "sites": [["La", "4i", 0.1611, 0, 0.1025], ["La", "4i", 0.1735, 0, 0.567], ["La", "4i", 0.4925, 0, 0.7644], ["Ge", "2a", 0, 0, 0], ["Si", "4i", 0.3334, 0, 0.6664], ["Br", "2c", 0, 0, 0.5], ["Br", "4i", 0.3339, 0, 0.1662]], "relaxed_in": "r²SCAN+rVV10", "starting_structure": "a calculated one from the Alexandria database"}, "values": {"plasma_frequency_eV": 3.32, "rms_fermi_velocity_1e5_m_per_s": 5.29, "resistivity_times_mean_free_path_1e-16_ohm_m2": 24.6, "lowest_plasma_frequency_eV": 2.81, "highest_plasma_frequency_eV": 3.64, "resistivity_times_mean_free_path_along_best_axis_1e-16_ohm_m2": 21.2, "resistivity_times_mean_free_path_along_worst_axis_1e-16_ohm_m2": 33.3}, "ground_state": {"method": "r²SCAN+rVV10", "program": "dft", "energy_above_hull_meV_per_atom": 0, "magnetic_order": "none"}, "notes_on_the_results": {"notes": ["The plasma frequency is 3.64 eV along b, 3.46 at 13° from [101] and 2.81 at 26° from c, with a root mean square of 3.32. On their own k-mesh, these sums have 0.46 states per eV and atom at the Fermi level.", "The resistivity times λ is 21.2 × 10⁻¹⁶ Ω m² along b, 22.2 at 13° from [101] and 33.3 at 25° from c, with a harmonic mean of 24.6."]}, "run_times": {"this_property": ["r²SCAN+rVV10 single point with band energies, 16 runs (12 atoms, 135 k-points): from 26 s (bands at 69 k-points) to 4.0 min (bands at 1,777 k-points) on 16 vCPUs (Intel Xeon), summing to 24 min.", "BoltzTraP2, band interpolation and Boltzmann transport, 4 runs (12 atoms, 5 bands): from 3 s (69 irreducible k-points) to 7 s (1,171 irreducible k-points) on 4 vCPUs (Intel Xeon), summing to 16 s.", "BoltzTraP2, band interpolation and Boltzmann transport, 2 runs (12 atoms, 5 bands): 33 s (3,554 irreducible k-points) and 4.1 min (10,112 irreducible k-points) on 32 vCPUs (Intel Xeon).", "Together these used 8.9 vCPU-hours."]}}